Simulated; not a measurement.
{"formula": "BaSr3Bi2O", "space_group": "I4mm", "property": "dielectric response", "method": {"name": "r²SCAN perturbation theory for the field, and r²SCAN+rVV10 finite displacements for the vibrations, at 0 K", "program": "dft", "known_error": "In our tests against measurements, in r²SCAN, electronic permittivities of main-group and closed-shell compounds were typically 4% too high (65 crystals), and static ones under 20 were 4% off (85, mostly measured at room temperature)."}, "notes": ["In our tests on crystals that have gaps under 1.5 eV and no Pb or Bi, the electronic permittivity was up to 40% off.", "The indices and the reflectance, at normal incidence, hold well below the gap and above the vibrations, and the polarisability is by Clausius and Mossotti's relation. A single permittivity is a mean over directions, and the single index and the reflectance follow from the mean electronic permittivity. The principal indices are listed lowest first, and the birefringence is their spread.", "Tensors have x along a and y in the plane of a and b, and a Born tensor is that of the atom at its site's listed position, with a row for each direction of the field. An element's sites are numbered in the structure's order.", "The listed frequencies are harmonic, at Γ and transverse, with each degenerate set given once. Stability away from Γ wasn't calculated.", "The static permittivity is for a cell that keeps its shape, so it leaves out any part from a piezoelectric strain.", "The remaining notes are on the crystal's structure and ground state.", "The ground state's two gaps alone don't show whether spin–orbit coupling has inverted the bands.", "Without spin–orbit coupling, the gap in r²SCAN+rVV10 of a compound of Pb, Bi or Po can be far wider than the real one, as it is in PbTe and Bi₂Te₃.", "With spin–orbit coupling a gap in r²SCAN+rVV10 is usually too narrow, unless the bands are inverted, so it needn't be nearer the real one than the gap without."], "caution": "Some of these results are doubtful; see the notes after them.", "values": {"static_permittivity": 17.7, "electronic_permittivity": 8.24, "ionic_permittivity": 9.43, "refractive_index": 2.87, "principal_refractive_indices": [2.783, 2.914, 2.914], "birefringence": 0.131, "reflectance_below_the_gap": 0.234, "electronic_polarisability_Å3_per_formula_unit": 38.5, "static_permittivity_tensor": [[18.2, 0, 0], [0, 18.2, 0], [0, 0, 16.6]], "electronic_permittivity_tensor": [[8.49, 0, 0], [0, 8.49, 0], [0, 0, 7.75]], "born_charges_e": [{"site": "Ba", "mean": 2.35, "tensor": [[2.49, 0, 0], [0, 2.49, 0], [0, 0, 2.07]]}, {"site": "Sr1", "mean": 2.43, "tensor": [[2.51, 0, 0], [0, 2.51, 0], [0, 0, 2.29]]}, {"site": "Sr2", "mean": 2.3, "tensor": [[2.65, 0, 0], [0, 1.98, 0], [0, 0, 2.26]]}, {"site": "Bi1", "mean": -3.14, "tensor": [[-3.27, 0, 0], [0, -3.27, 0], [0, 0, -2.87]]}, {"site": "Bi2", "mean": -3.04, "tensor": [[-3.01, 0, 0], [0, -3.01, 0], [0, 0, -3.11]]}, {"site": "O", "mean": -3.2, "tensor": [[-3.34, 0, 0], [0, -3.34, 0], [0, 0, -2.92]]}], "infrared_active_frequencies_cm-1": [50, 75, 82, 87, 89, 95, 100, 134, 155, 252, 263], "permittivity_that_each_adds": [0.07, 0.95, 1.99, 2.61, 0.01, 0.02, 1.35, 0.02, 0.17, 0.63, 1.61], "other_optical_frequencies_cm-1": [95], "highest_polar_longitudinal_frequency_cm-1": 301}, "structure": {"cell": {"a": 5.041, "c": 17.966}, "sites": [["Ba", "2a", 0, 0, 0], ["Sr", "2a", 0, 0, 0.3346], ["Sr", "4b", 0, 0.5, 0.1768], ["Bi", "2a", 0, 0, 0.5391], ["Bi", "2a", 0, 0, 0.8094], ["O", "2a", 0, 0, 0.1913]], "relaxed_in": "r²SCAN+rVV10", "starting_structure": "a calculated one, made by putting other elements into a structure from the Materials Project or the Crystallography Open Database and relaxing it with the learned potential PET-OMat"}, "ground_state": {"method": "r²SCAN+rVV10", "program": "dft", "energy_above_hull_meV_per_atom": 0, "magnetic_order": "none"}, "notes_on_the_results": {"notes": ["The least direct gap is only 1.04 eV in r²SCAN+rVV10, whose gaps are usually too narrow, and spin–orbit coupling is left out, so the electronic permittivity and the figures that follow from it may be far off.", "Of the 9.43 that the ions add to the mean permittivity, 2.61 comes from the vibration at 87 cm⁻¹ (kinetic energy 60% Sr and 37% Bi), 1.99 from that at 82 cm⁻¹ (47% Ba, 32% Bi and 21% Sr) and 1.61 from that at 263 cm⁻¹ (96% O). The lowest vibration that adds 0.1 or more is at 75 cm⁻¹ (66% Bi and 31% Ba), and adds 0.95. The polar vibrations' mean frequency, weighted by what each adds and taken over inverse squares, is 97 cm⁻¹.", "The lowest optical vibration's kinetic energy is 68% Bi and 24% Ba, and the highest one's 96% O.", "Spin–orbit coupling more than halves the gap in r²SCAN+rVV10, so these values, which leave it out, may be far off."]}, "run_times": {"this_property": ["r²SCAN+rVV10 finite-difference Γ-point phonons with their ground state (7 atoms, 100 k-points): 39 s on 16 vCPUs (Intel Xeon).", "r²SCAN DFPT permittivity and Born charges with their ground state (7 atoms, 100 k-points, 1,600-point k-mesh for the density and further k-points of its own for the field's response): 66 s on 16 vCPUs (Intel Xeon 6975P-C).", "Together these used 28 vCPU-minutes."]}}